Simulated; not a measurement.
{"formula": "Ti5GaSb2", "space_group": "I4/mcm", "property": "plasma frequency and Fermi velocity", "method": {"name": "r²SCAN", "program": "The DFT code and BoltzTraP2 26.3.1", "known_error": "In our tests on 28 metals, its plasma frequencies missed the measured ones by 13% in the median and were mostly too high, most of all in the magnets Fe and FeSn, at 1.7 and 2.6 times the measured."}, "notes": ["BoltzTraP2 interpolated the bands from 1292 irreducible k-points. The sums over the Fermi surface are at 300 K, without spin–orbit coupling. The plasma frequency is Drude's, unscreened. All electrons are taken to have one mean free path λ, which isn't calculated. Correlations that make electrons heavier are left out."], "values": {"plasma_frequency_eV": 2.44, "rms_fermi_velocity_1e5_m_per_s": 2.5, "resistivity_times_mean_free_path_1e-16_ohm_m2": 22.6, "lowest_plasma_frequency_eV": 1.73, "highest_plasma_frequency_eV": 3.44, "resistivity_times_mean_free_path_along_best_axis_1e-16_ohm_m2": 12.5, "resistivity_times_mean_free_path_along_worst_axis_1e-16_ohm_m2": 37.8}, "structure": {"cell": {"a": 10.426, "c": 5.185}, "sites": [["Ti", "4b", 0, 0.5, 0.25], ["Ti", "16k", 0.0746, 0.2165, 0], ["Ga", "4a", 0, 0, 0.25], ["Sb", "8h", 0.1638, 0.6638, 0]], "relaxed_in": "r²SCAN", "starting_structure": "a calculated one from the Materials Cloud three-dimensional crystals database, as copied in the data set Massive Atomic Diversity"}, "ground_state": {"method": "r²SCAN", "program": "dft", "energy_above_hull_meV_per_atom": 0, "magnetic_order": "none"}, "notes_on_the_results": {"notes": ["The plasma frequency is 1.73 eV in the ab plane and 3.44 along c, with a root mean square of 2.44. On their own k-mesh, these sums have 0.64 states per eV and atom at the Fermi level.", "The resistivity times λ is 37.8 × 10⁻¹⁶ Ω m² in the ab plane and 12.5 along c, with a harmonic mean of 22.6."]}, "run_times": {"this_property": ["r²SCAN single point with band energies, 9 runs (16 atoms, 160 k-points): from 11 s (bands at 42 k-points) to 75 s (bands at 1,292 k-points) on 16 vCPUs (AMD EPYC), summing to 4.7 min.", "BoltzTraP2, band interpolation and Boltzmann transport, 5 runs (16 atoms, 10 bands): from 4 s (42 irreducible k-points) to 17 s (1,292 irreducible k-points) on 4 vCPUs (AMD EPYC), summing to 34 s.", "Together these used 77 vCPU-minutes."]}}